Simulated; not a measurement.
{"material": "amorphous Hf₅₉Y₃₁Ta₁₀ oxide", "nominal_atomic_percent": {"Hf": 20.38, "O": 65.46, "Ta": 3.45, "Y": 10.71}, "how_its_cells_were_made": "The learned potential PET-MAD-S 1.6 cooled 6 melts of about 99 atoms (starting temperature 4400 to 4500 K) at 96 to 290 K/ps, with its pressure corrected to DFT's, to 45% of their starting temperature, and then to 300 K in a few ps. VASP, in r²SCAN+rVV10 without spin, then relaxed each glass's atoms and volume at 0 K. Springs kept the hot anions from pairing. So fast a quench leaves more disorder than a real glass has, and the composition may really crystallise or unmix.", "cell": "Number 1 of 6. One cell's values scatter about the glass's.", "atoms_in_the_cell": {"Hf": 21, "O": 66, "Ta": 3, "Y": 11}, "structure": {"method": "A learned potential's quench, last relaxed in r²SCAN+rVV10 by our DFT code.", "cubic_cell_side_angstrom": 10.906, "positions_angstrom": {"Hf": [[9.81, 2.3, 10.54], [3.37, 3.53, 7.2], [9.72, 10.42, 6.38], [4.43, 1.49, 1.51], [0.93, 5.57, 7.72], [5.88, 3.08, 9.82], [2.42, 2.84, 10.16], [1.88, 10.74, 9.47], [6.68, 6.35, 0.34], [3.29, 1.92, 4.39], [8.75, 4.48, 2.68], [3.79, 4.76, 2.48], [0.7, 4.32, 4.64], [8.97, 2.89, 5.41], [7.47, 1.08, 7.9], [6.57, 8.37, 6.37], [4.28, 0.4, 7.28], [8.21, 4.99, 8.44], [3.65, 6.5, 5.73], [3.93, 9.68, 3.84], [7.44, 8.02, 3.23]], "O": [[9.96, 6.15, 7.84], [3.33, 10.89, 5.45], [7.1, 6.94, 4.93], [7.68, 6.09, 2.19], [5.23, 7.53, 10.19], [2.14, 3.51, 3.38], [1.08, 10.74, 0.54], [9.82, 3.91, 9.24], [8.36, 1.13, 9.87], [6.48, 8.2, 1.36], [4.08, 3.65, 9.18], [4.54, 2.26, 6.09], [8.38, 10.09, 7.98], [4.66, 3.02, 3.32], [10.65, 5.36, 2.32], [0.72, 8.97, 2.46], [0.64, 10.77, 7.6], [8.22, 9.3, 5.32], [5.73, 9.03, 4.36], [9.26, 9.36, 0.24], [3.2, 1.07, 10.73], [9.4, 1.54, 7.1], [1.54, 6.08, 9.52], [0.66, 1.58, 9.64], [0.78, 3.37, 0.45], [4.78, 7.66, 6.96], [2.64, 0.83, 2.8], [3.14, 9.15, 10.47], [7.76, 10.08, 2.76], [6.07, 10.47, 6.71], [8.62, 6.44, 10.19], [7.11, 2.0, 6.05], [7.39, 3.06, 8.54], [9.01, 3.76, 0.84], [4.7, 4.95, 6.8], [9.45, 7.85, 3.39], [9.02, 0.79, 4.74], [7.93, 4.57, 6.47], [0.64, 8.96, 9.54], [7.68, 7.25, 7.58], [1.67, 3.78, 8.38], [2.82, 1.52, 8.21], [9.5, 4.89, 4.51], [0.36, 7.24, 0.8], [2.3, 6.21, 2.56], [0.29, 10.23, 4.97], [6.15, 2.17, 0.69], [4.55, 5.54, 4.2], [5.42, 10.62, 0.63], [9.73, 1.09, 1.43], [3.45, 3.26, 0.99], [2.97, 8.2, 4.8], [10.36, 8.49, 6.82], [2.25, 4.96, 6.06], [5.57, 1.26, 8.71], [6.54, 5.0, 9.73], [3.79, 8.66, 2.16], [2.12, 7.15, 7.18], [1.96, 2.52, 5.76], [5.06, 0.52, 3.31], [3.18, 9.77, 8.03], [10.51, 2.76, 3.82], [10.7, 3.89, 6.41], [7.62, 3.27, 3.82], [0.56, 6.49, 4.69], [5.17, 5.43, 1.24]], "Ta": [[4.72, 8.9, 0.6], [0.18, 9.12, 0.47], [0.64, 7.02, 2.83]], "Y": [[0.85, 1.99, 2.16], [7.69, 0.11, 0.77], [1.61, 9.18, 6.34], [3.33, 7.57, 8.95], [6.88, 0.26, 4.58], [9.89, 10.2, 3.3], [9.24, 6.76, 5.68], [10.61, 5.35, 10.9], [0.58, 2.07, 7.46], [9.3, 8.22, 8.79], [6.04, 4.02, 5.26]]}}, "density": {"method": "The volume that VASP's r²SCAN+rVV10 gave after the learned potential's quench.", "known_error": "It was 4% from the measured density (root mean square) in 45 oxide glasses and dense films.", "g_per_cm3": 8.1}, "thermal_conductivity": {"method": "Calculated by the harmonic theory of Allen and Feldman, in r²SCAN+rVV10 without spin, by our plane-wave PAW DFT code. That relaxed the cell's atoms again at its volume, to 0.003 eV/Å, and found its force constants by perturbation theory, at 500 eV and Γ. They were interpolated to 4×4×4 wavevectors, with the long-ranged forces of the Born charges. A mode's diffusivity sums its couplings to the others by the heat flux, and we gave that sum's delta function a Gaussian's standard deviation of 1.1 meV, which is four spacings of the lower half of the modes. The modes have Bose–Einstein statistics, and the structure is frozen at every temperature. Anharmonicity, the long free paths of sound waves, any electrons' heat and a film's interfaces are left out.", "known_error": "It usually reads low, and it failed its check on films. For about 55 bulk oxide glasses at room temperature, it gave a median 0.8 of the measured value, and 0.65 to 1.1 for eight in ten. About a quarter of those were measured as diffusivities, which we multiplied by our own heat capacities. For 19 oxide and nitride films the median was 0.8 too, but that range was 0.5 to 1.6, and it predicted the changes between one laboratory's films no better than assuming none. In–Zn and In–Ga–Zn oxides read 0.45 to 0.75, and no oxide of Hf or Zr could be checked. Other temperatures are nearly unchecked, and the cold values can be much lower still, as Si₃N₄'s was at 100 K.", "cautions": ["Some of these results are doubtful; see the notes after them."], "at_300_k_w_per_m_k": 0.827, "along_x_y_and_z_at_300_k_w_per_m_k": [0.792, 0.837, 0.852], "by_temperature_w_per_m_k": {"100 K": 0.406, "150 K": 0.562, "200 K": 0.681, "250 K": 0.766, "300 K": 0.827, "400 K": 0.902, "500 K": 0.944, "600 K": 0.969}, "notes_on_the_results": {"cautions": ["In this cell, the Bragg reflections are near or over our limit for a glass, so there may be some crystalline order."]}}, "dielectric_response": {"method": "Perturbation theory in r²SCAN+rVV10 by our DFT code, on a shifted 2×2×2 mesh, with the ions' part from the harmonic modes at Γ. One soft mode can dominate that part in a cell.", "known_error": "These weren't themselves checked against measurements. In 356 oxide cells both constants were a median 2% above those of a method in VASP, whose static constant erred by about 25% against measured oxides. That one was 1.6 to 1.8 times too high for five of nine films with much La or Zr, and only 0.4 to 0.6 of the four highest measured constants, those of Nb₂O₅, SrTa₂O₆, LaLuO₃ and a bismuth borate.", "electronic_dielectric_constant": 4.23, "static_dielectric_constant": 18.0, "mean_born_charges_e": {"Hf": 4.86, "O": -2.43, "Ta": 5.34, "Y": 3.87}}, "notes_on_the_results": {"remarks": ["1 of the 6 melts showed Bragg peaks at first, and ended amorphous only when cooled again, faster."]}, "run_times": ["r²SCAN+rVV10 relaxation, perturbation theory with a field and Allen–Feldman sums in our DFT code (101 atoms): 1,066 s on 16 vCPUs (AMD EPYC)."]}